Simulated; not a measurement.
{"formula": "Ca9CdO10", "space_group": "C2/m", "property": "refractive index and optical absorption", "method": {"name": "r²SCAN by independent particles, moved to HSE06's gap, without excitons, local fields, phonons or spin–orbit coupling", "program": "dft", "known_error": "In our tests on 54 crystals with direct gaps over 1.2 eV, it missed the refractive index measured below the gap by 3% on average, while Abbe numbers were about a quarter too high, and absorption near the edge was often only half the measured."}, "notes": ["The remaining notes are on the crystal's structure and ground state.", "The gap in r²SCAN is typically 20 to 30% too narrow, by our tests."], "values": {"refractive_index_at_long_wavelengths": 1.86, "electronic_permittivity": 3.47, "refractive_index_at_589_nm": 1.89, "birefringence_at_long_wavelengths": 0.0, "birefringence_at_589_nm": 0.0, "abbe_number": 38, "onset_of_direct_absorption_at_1_per_μm_eV": 5.16, "onset_above_band_gap_eV": 0.07, "onset_of_direct_absorption_at_10_per_μm_eV": 5.76, "direct_absorption_at_589_nm_per_μm": 0, "efficiency_of_an_ideal_solar_cell_0.5_μm_thick_by_direct_absorption_percent": 0.0}, "structure": {"cell": {"a": 5.859, "b": 16.909, "c": 5.859, "beta": 109.48}, "sites": [["Ca", "2a", 0, 0, 0], ["Ca", "4g", 0, 0.2006, 0], ["Ca", "4g", 0, 0.4008, 0], ["Ca", "4h", 0, 0.0994, 0.5], ["Ca", "4h", 0, 0.301, 0.5], ["Cd", "2d", 0, 0.5, 0.5], ["O", "4i", 0.2477, 0, 0.7522], ["O", "8j", 0.2481, 0.1006, 0.248], ["O", "8j", 0.2501, 0.1998, 0.75]], "relaxed_in": "r²SCAN", "starting_structure": "a guess, made by putting other elements into another crystal's structure, and relaxing or resizing it with learned potentials"}, "ground_state": {"method": "r²SCAN", "program": "dft", "energy_above_hull_meV_per_atom": 0, "magnetic_order": "none"}, "notes_on_the_results": {"notes": ["Every transition is moved up by 0.94 eV, which makes the least direct gap 5.15 eV, as in HSE06. The band gap in HSE06 is 5.09 eV, and without phonons nothing is absorbed between the two. The calculated cell is nearly 10 copies of a smaller one, whose bands it folds together, so the least direct gap here may be an indirect gap of that smaller cell.", "The transition across r²SCAN's least direct gap, at Γ in this cell's folded zone, is allowed: its Kane energy 2|p|²/m is 5.60 eV, as a mean over polarisations. That is summed over the 3 transitions within about 0.03 eV of the lowest.", "The polarisations' onsets lie close together: their spread, from where one reaches 1 per μm to where all do, is 0.01 eV.", "Up to 12 eV, the mean ε₂, smoothed by 0.1 eV, has a peak of 5.5 at 11.2 eV.", "The onsets share the error of HSE06's gap. In our tests on crystals other than halides to which it gave 4 to 6 eV, HSE06 missed 14 measured band gaps by 0.4 eV on average, nearly always too narrow, and 28 edges of absorption by as much, either way."]}, "run_times": {"this_property": ["HSE06 single point with band energies (20 atoms, 24 k-points, bands at 5 k-points): 19 s on 16 vCPUs (AMD EPYC).", "r²SCAN single point with independent-particle optics (20 atoms, 60 k-points, 190 bands, k·p interpolation between the k-points): 2.0 min on 4 vCPUs (Intel Xeon).", "r²SCAN single point with independent-particle optics (20 atoms, 60 k-points, 1 k-point for the optics, 80 empty bands): 35 s on 4 vCPUs (Intel Xeon).", "Together these used 15 vCPU-minutes."]}}